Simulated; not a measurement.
{"formula": "HfPtGe", "space_group": "Pnma", "property": "Bader charges", "method": {"name": "r²SCAN, with Bader's analysis of the density", "program": "our DFT code", "known_error": "In our tests on over 100 crystals, our DFT code's and VASP's mean charges of an element differed by 0.01 e in the median, and by about 0.3 e at most, in perchlorates, where our DFT code's match a calculation with all the electrons."}, "notes": ["A Bader charge is not an oxidation state: in a salt it's usually smaller, and in an alloy it also counts how the atoms share the space.", "Our own script averages the atoms' charges, and gives any maximum of the density on a bond between two like atoms of a non-metal or metalloid to those atoms.", "Electrons between the atoms, as in an electride, count as an atom's unless the density has a maximum there.", "The values leave out spin–orbit coupling.", "The remaining notes are on the crystal's structure and ground state.", "A real form can lie above another if it is made at high pressure or temperature. DFT can also misrank two forms, as r²SCAN puts rutile above anatase, and hcp Co above bcc."], "structure": {"cell": {"a": 6.632, "b": 3.964, "c": 7.665}, "sites": [["Hf", "4c", 0.0288, 0.25, 0.183], ["Pt", "4c", 0.1438, 0.25, 0.5651], ["Ge", "4c", 0.2507, 0.25, 0.8789]], "relaxed_in": "r²SCAN", "starting_structure": "a calculated one from the Materials Project"}, "values": {"mean_charges_e": {"Hf": 1.7, "Pt": -1.22, "Ge": -0.48}, "mean_basin_volumes_Å3": {"Hf": 13.6, "Pt": 20.6, "Ge": 16.1}}, "ground_state": {"method": "r²SCAN", "program": "our DFT code", "energy_above_hull_meV_per_atom": 108, "magnetic_order": "none"}, "notes_on_the_results": {"notes": ["The remaining notes are on the crystal's structure and ground state.", "The crystal lies 108 meV per atom above another structure of this formula, one built by analogy with a form of TiPtGe, in space group F-43m."]}, "run_times": {"this_property": ["Our DFT code, r²SCAN single point with Bader charges (12 atoms, 450 k-points): 18 s on 16 vCPUs (AMD EPYC)."]}}